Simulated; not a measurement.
{"formula": "Cs3Y3NpSe8", "space_group": "R-3m", "property": "electric field gradients and quadrupole couplings", "method": {"name": "r²SCAN+rVV10", "program": "dft", "known_error": "In our tests on 74 crystals, none a known magnet or with a U, 83 quadrupole couplings lay typically 10% from the measured ones, but small ones can be far off, and in four salts with nearly degenerate d orbitals Fe's Mössbauer splittings were mostly 1.6 to 3 times too large."}, "notes": ["The gradients are for atoms at rest. Vzz is the tensor's principal value of largest size. A coupling is the size of eQVzz/h, for the isotope's tabulated quadrupole moment Q (Stone, IAEA, INDC(NDS)-0833, 2021). A site's number counts its element's sites in the structure's order.", "Spin–orbit coupling is left out, which can move the gradients at and beside Np. In our tests it moved some heavy elements' by next to nothing, and Bi's in Bi₂Se₃ by over half.", "The gradients are those of the magnetic state, whose order, uneven filling of the orbitals or slight distortion can give a site a gradient or an asymmetry that the structure's symmetry forbids. Where it makes a site's atoms differ, the largest is given. An NQR line leaves out the hyperfine field of that order, which would split it.", "The remaining notes are on the crystal's structure and ground state.", "A partly filled 5f shell has several states in r²SCAN, and a calculation can end in one that is up to 0.1 eV per atom above the lowest, with another gap and another ranking of the magnetic orders.", "The ground state's moments on neptunium are the spins alone, without the orbital moments that spin–orbit coupling brings. The real moments on neptunium, and their order, may be quite different, or they may vanish.", "r²SCAN puts the filled 5f levels of neptunium too high and the empty ones too low, so the real gap may be much wider than r²SCAN's.", "With spin–orbit coupling a gap in r²SCAN+rVV10 is usually too narrow, so it needn't be nearer the real one than the gap without.", "r²SCAN+rVV10 can choose the wrong magnetic order, or give one to a crystal that really has none."], "structure": {"cell": {"a": 8.339, "c": 25.317}, "sites": [["Cs", "9d", 0.5, 0, 0.5], ["Y", "9e", 0.5, 0, 0], ["Np", "3a", 0, 0, 0], ["Se", "6c", 0, 0, 0.2716], ["Se", "18h", 0.1649, 0.8351, 0.0614]], "relaxed_in": "r²SCAN+rVV10", "starting_structure": "a calculated one from the Alexandria database"}, "values": {"sites": {"Cs": {"Vzz_1e21_V_per_m2": -13.0, "asymmetry": 0.51, "Vzz_axis": "along c", "isotope": "133Cs", "quadrupole_coupling_size_MHz": 1.08, "highest_NQR_line_MHz": 0.225}, "Y": {"Vzz_1e21_V_per_m2": 1.55, "asymmetry": 0.11}, "Np": {"Vzz_1e21_V_per_m2": null}, "Se1": {"Vzz_1e21_V_per_m2": 0.25, "asymmetry": 0.01}, "Se2": {"Vzz_1e21_V_per_m2": 0.9, "asymmetry": 0.01}}}, "ground_state": {"method": "r²SCAN+rVV10", "program": "dft", "energy_above_hull_meV_per_atom": 1, "magnetic_order": "ferromagnetic"}, "notes_on_the_results": {"notes": ["In 10²¹ V/m², Vzz comes out as +10.9 (asymmetry 0.00) at Np. That isn't given as a value, since the f shell may be partly filled, and this calculation can't be relied on for which of its orbitals are filled."]}, "run_times": {"this_property": ["r²SCAN+rVV10 single point with electric field gradients (15 atoms, 84 k-points, spin-polarised): 7.1 min on 16 vCPUs (Intel Xeon)."]}}